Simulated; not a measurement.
{"formula": "La6CBi2N", "space_group": "Fm-3m", "property": "relaxed structure and formation energy", "method": {"name": "r²SCAN+rVV10", "program": "our DFT code"}, "notes": ["A learned potential took the relaxation's first steps, and DFT finished it. No distortion of lower symmetry was looked for, except any that an order of spins or orbitals brings, so the crystal may be unstable against one.", "The values with spin–orbit coupling rest on a further run, with no atom moved. All the others leave it out. In our tests on six compounds, our DFT code and VASP differed by 0.01 eV per atom on average in the coupling's effect on the formation energy.", "The hull is built from a list of measured and predicted phases of these elements, in the same method. Most of those were relaxed by a learned potential and then loosely by DFT, which in a few left the potential's cell as it was.", "Without spin–orbit coupling, which lowers free atoms of Tl, Pb, Bi and Po, the cohesive energy is too high.", "The states at the Fermi level are averaged over about 0.1 eV.", "Our list of phases has no other structure of this formula, so none was compared."], "structure": {"cell": {"a": 10.293}, "sites": [["La", "24e", 0.2513, 0, 0], ["C", "4a", 0, 0, 0], ["Bi", "8c", 0.25, 0.25, 0.25], ["N", "4b", 0.5, 0.5, 0.5]], "relaxed_in": "r²SCAN+rVV10", "before_relaxation": {"source": "a calculated one from the Alexandria database", "space_group": "Fm-3m", "cell": {"a": 10.349}, "sites": [["La", "24e", 0.2511, 0, 0], ["C", "4a", 0, 0, 0], ["Bi", "8c", 0.25, 0.25, 0.25], ["N", "4b", 0.5, 0.5, 0.5]]}}, "values": {"formation_energy_eV_per_atom": -0.921, "energy_above_hull_meV_per_atom": 33, "cohesive_energy_eV_per_atom": 5.22, "band_gap_eV": 0.0, "states_at_fermi_level_per_eV_per_atom": 0.74, "unenhanced_sommerfeld_coefficient_mJ_per_K2_per_mol_of_atoms": 1.73, "density_g_per_cm3": 7.78, "volume_Å3_per_atom": 27.26, "magnetic_order": "none", "formation_energy_with_spin_orbit_eV_per_atom": -0.904, "band_gap_with_spin_orbit_eV": 0.0, "states_at_fermi_level_with_spin_orbit_per_eV_per_atom": 0.74, "dimensions_of_bonding": 3, "is_polar": false, "nearest_neighbours_Å": {"La–N": 2.56, "La–C": 2.59, "La–Bi": 3.64}, "neighbours": {"La": "1 N at 2.56 Å, 1 C at 2.59 Å (N–La–C 180°), 8 La (4 at 3.62 and 4 at 3.66 Å) and 4 Bi at 3.64 Å", "C": "6 La at 2.59 Å [CLa₆ octahedron]", "Bi": "12 La at 3.64 Å [cuboctahedron]", "N": "6 La at 2.56 Å [NLa₆ octahedron]"}, "lowest_mixture_of_other_formulas": [{"formula": "La2BiN", "space_group": "P4/nmm", "share_of_atoms": 0.4, "formation_energy_eV_per_atom": -1.521, "structure_is_from": "the Materials Project"}, {"formula": "La2Bi", "space_group": "I4/mmm", "share_of_atoms": 0.3, "formation_energy_eV_per_atom": -0.93, "structure_is_from": "the Materials Project"}, {"formula": "La2C", "space_group": "R-3m", "share_of_atoms": 0.3, "formation_energy_eV_per_atom": -0.22, "structure_is_by_analogy": true}], "energy_above_that_mixture_meV_per_atom": 33}, "notes_on_the_results": {"notes": ["The formation energy is relative to double hcp La, graphite, rhombohedral Bi and N₂ molecules.", "No lower state came from starting with parallel or opposed spins."], "on_the_method": {"known_error": "On compounds with a large volume per atom in our tests, it missed measured formation enthalpies by 0.06 eV per atom and volumes by 1.7% on average. Its competing phases and elements may have used any of our builds. Put on one zero, their energies agreed within 0.13 meV per atom in nine of ten, but about one magnetic run in fifty ended in another state."}}, "run_times": {"relaxation_and_ground_state": ["The learned potential PET-MAD, first guess at the structure, which DFT may not use (10 atoms): 16 s on 4 vCPUs (Intel Xeon).", "Our DFT code, r²SCAN+rVV10 single point, 11 runs (10 atoms): from 8 s (5×5×5 k-mesh, light settings) to 86 s (5×5×5 k-mesh, spin-polarised, light settings) on 4 vCPUs (AMD EPYC), summing to 4.8 min.", "Our DFT code, r²SCAN+rVV10 single point, 6 runs (20 atoms, 64 k-points, spin-polarised, light settings): 10 to 15 s each on 16 vCPUs (AMD EPYC), summing to 69 s.", "Our DFT code, r²SCAN+rVV10 relaxation (10 atoms, 5×5×5 k-mesh, 4 steps): 15 s on 4 vCPUs (AMD EPYC).", "Our DFT code, r²SCAN+rVV10 single point with band energies (10 atoms, 6×6×6 k-mesh, bands at 47 k-points): 9 s on 16 vCPUs (AMD EPYC).", "Our DFT code, r²SCAN+rVV10 single point with density of states (10 atoms, 4×4×4 k-mesh, 8×8×8 k-mesh for the density of states): 17 s on 4 vCPUs (AMD EPYC).", "Our DFT code, r²SCAN+rVV10+SOC single point with density of states (10 atoms, 4×4×4 k-mesh, 8×8×8 k-mesh for the density of states): 21 s on 16 vCPUs (AMD EPYC).", "Together these used 49 vCPU-minutes."]}}